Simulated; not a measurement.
{"formula": "TlBaIO6", "space_group": "P-31c", "property": "refractive index and optical absorption", "method": {"name": "r²SCAN by independent particles, moved to HSE06's gap, without excitons, local fields, phonons or spin–orbit coupling", "program": "dft", "known_error": "In our tests on 54 crystals with direct gaps over 1.2 eV, it missed the refractive index measured below the gap by 3% on average, while Abbe numbers were about a quarter too high, and absorption near the edge was often only half the measured."}, "notes": ["If p, d or f levels of Tl and I form a band edge, spin–orbit coupling mixes them, which can brighten a weak or forbidden transition, though not one that parity forbids, and can shrink the spread between polarisations.", "The onsets share the error of HSE06's gap. In our tests on 150 semiconductors to which it gave 1 to 4 eV, HSE06 missed the measured gap by 0.3 eV on average, and was up to about 1 eV too narrow in ionic ones.", "In our tests on five halides of Tl or Pb, HSE06's gap with the coupling was 0.4 to 1.0 eV narrower than the measured one.", "The remaining notes are on the crystal's structure and ground state.", "The gap in r²SCAN is typically 20 to 30% too narrow, by our tests."], "structure": {"cell": {"a": 5.583, "c": 11.167}, "sites": [["Tl", "2c", "1/3", "2/3", 0.25], ["Ba", "2b", 0, 0, 0], ["I", "2d", "2/3", "1/3", 0.25], ["O", "12i", 0.049, 0.4005, 0.6513]], "relaxed_in": "r²SCAN", "starting_structure": "a guess, made by putting other elements into another crystal's structure, and relaxing or resizing it with learned potentials"}, "values": {"refractive_index_at_long_wavelengths": 1.87, "electronic_permittivity": 3.48, "refractive_index_at_589_nm": 1.91, "refractive_index_at_589_nm_by_polarisation": {"across c": 1.94, "along c": 1.85}, "birefringence_at_long_wavelengths": 0.074, "birefringence_at_589_nm": 0.083, "abbe_number": 28, "onset_of_direct_absorption_at_1_per_μm_eV": 4.06, "onset_above_band_gap_eV": 0.79, "onset_of_direct_absorption_at_10_per_μm_eV": 4.64, "direct_absorption_at_589_nm_per_μm": 0, "efficiency_of_an_ideal_solar_cell_0.5_μm_thick_by_direct_absorption_percent": 0.4}, "ground_state": {"method": "r²SCAN", "program": "dft", "energy_above_hull_meV_per_atom": 0, "magnetic_order": "none"}, "notes_on_the_results": {"notes": ["Every transition is moved up by 1.04 eV, which makes the least direct gap 3.30 eV, as in HSE06. The band gap in HSE06 is 3.27 eV, and without phonons nothing is absorbed between the two.", "The transition across r²SCAN's least direct gap, at Γ, is weak: its Kane energy 2|p|²/m is 0.03 eV, as a mean over polarisations (0.05 across c and 0.00 along c). That is summed over the 2 transitions within about 0.03 eV of the lowest. The first transition at that point whose mean Kane energy is 1 eV or more lies 1.18 eV higher.", "Direct absorption that is under 1 per μm, but can still matter in a thick piece, begins at the least direct gap of 3.30 eV.", "Some polarisation reaches 1 per μm at 4.00 eV, and at 4.15 eV all of them do, a spread of 0.15 eV. By axis, it is first reached at 4.00 eV across c and 4.15 eV along c.", "Up to 10 eV, the mean ε₂, smoothed by 0.1 eV, has peaks of 3.0 at 5.8 eV, 2.6 at 7.6 eV and 4.3 at 9.5 eV."]}, "run_times": {"this_property": ["HSE06 single point with band energies (18 atoms, 32 k-points, bands at 2 k-points): 38 s on 16 vCPUs (Intel Xeon).", "r²SCAN single point with independent-particle optics (18 atoms, 75 k-points, 148 bands, k·p interpolation between the k-points): 44 s on 4 vCPUs (Intel Xeon).", "r²SCAN single point with independent-particle optics (18 atoms, 75 k-points, 1 k-point for the optics, 38 empty bands): 18 s on 4 vCPUs (Intel Xeon).", "Together these used 14 vCPU-minutes."]}}